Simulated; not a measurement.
{"step": "Al(dmap)I* → AlI* + dmap*", "abbreviations": {"dmap": "1-dimethylamino-2-propoxide, C5H12NO"}, "face": "NiAl(100)", "about": "Part of a network of reactions for the thermal atomic layer deposition of NiAl on itself. The slab was cut from the crystal at rev-vdW-DF2's lattice (a = 2.881 Å), and is 8.6 Å thick, with its lowest 57% of atoms held and Al outermost. In rev-vdW-DF2 its surface energy is 26% above that of the lowest face that was tried, (110), at chemical potentials midway between those of the film's equilibria with its two neighbouring solids. In rev-vdW-DF2's tests of this slab with Cl, CO and an adatom, a finer k-mesh than the energies' moved an energy of adsorption by up to 0.02 eV (1.4%), a wider cell (where the site was the same) by 0.007 eV (0.4%), and more held layers by 0.03 eV (1.9%), where the percentages are of those energies' mean size.", "method": "Plane-wave PAW DFT in our DFT code. rev-vdW-DF2 made the structures and vibrations, from starts that learned potentials proposed, and r²SCAN+rVV10, optB88-vdW and RPBE are single points on those structures. optB88-vdW is close kin to rev-vdW-DF2, so their agreement shows little, and RPBE has no dispersion, so it binds large fragments too weakly. A star marks what is adsorbed. Each fragment is alone in its cell on a clean face, where a film that grows is crowded and rough. Energies are electronic, with no zero-point energy unless they say so. The slab is Al48Ni36, with its lowest 48 atoms held, in a cell of 1.00 nm² by 27.5 Å, with a dipole correction. Its k-mesh is 2×2 shifted for structures and 3×3 shifted for energies, which are extrapolated from a Gaussian smearing of 0.2 eV. Each energy had a search for lower electronic states. rev-vdW-DF2's also tested for a magnet, and the other methods have spin only where it found one. Wavenumbers are with the slab held still, so by the reduced mass the stretch of a bond to one of its atoms is too low, by up to about half where that atom is much the lighter. Reactants and products are each at their lowest found, and apart, from runs that aren't among those timed here. Atoms count as bonded within 1.22 times the sum of their covalent radii plus 0.1 Å, and hollows of different stacking aren't told apart.", "search": "The learned potential PET-MAD began 32 scans, and refined the lowest, which it also tried at 24 other places. Another learned potential climbed from 32 copies of the lowest tops. A second search began from a low pose of Al(dmap)I* that DFT had relaxed. DFT tried 3 of the lowest paths, and a lower one may exist. Moves between sites and conformers are taken to be faster than the step. One calculator jumped between all these structures, which is the likely cause of any warning on its trajectory's energy.", "known_errors": ["Against 15 barriers of small molecules on Ru, Rh, Ir and NiAl, derived from measurements (three are those of functionals that match molecular beams, one of them RPBE), the mean absolute error was 0.41 eV (46% of the mean size) in rev-vdW-DF2, 0.50 (55%) in r²SCAN+rVV10, 0.35 (39%) in optB88-vdW and 0.16 (18%) in RPBE. On average rev-vdW-DF2 put the 7 from the gas 0.56 eV (77%) too low, the 5 splittings on the surface 0.29 eV (31%) too low and the 3 recombinations 0.28 eV (22%) too high. In rev-vdW-DF2, 29 differences between them of over 0.2 eV (0.87 on average) were 58% off, and 86% had the right sign. So rev-vdW-DF2 missed our pass mark (0.2 eV and 25%, with differences under 50% off and 85% right in sign). RPBE met it. Trends between faces are barely tested. No measured case had a halogen, a precursor or a large ligand, or was on Mo or a silicide.", "In all 26 whole reactions that were checked against tabulated enthalpies (of metal halides, carbonyls and RuO₄), all four methods put the way from the gaseous precursor to the film too far uphill, by a mean 1.6 to 1.9 eV a molecule (47% to 57% of the mean size). Their spread doesn't show this error, and how it's shared among the steps is unknown.", "A random 162 steps were searched again on PET-MAD alone, about three times as hard and from another seed. In rev-vdW-DF2 its top was over 0.1 eV lower (about 14% of a typical barrier) in 24, and that much higher in 11. Only 10 of the lower ones were converged saddles that lead to the products, and those were at most 0.5 eV lower.", "As a test of the program alone, VASP made r²SCAN+rVV10 single points on the same structures for 1099 steps of smaller fragments without spin. Its barriers differed from our DFT code's by a mean 0.004 eV (0.6% of their mean size), and by at most 0.03."], "outcome": "The top is a saddle that was converged on DFT's forces, with a negative curvature along its mode. DFT relaxations from its two sides gave the structures before and after it. Those could stop at 0.05 eV/Å, so either may be a shelf and no true minimum. It's the highest point of a path of several stages, not all of which DFT followed.", "top_above_the_reactants_eV": {"rev-vdW-DF2": 0.72, "r²SCAN+rVV10": 0.87, "optB88-vdW": 0.69, "RPBE": 0.69, "range": "0.18 eV, 24% of their mean size (0.18 eV without RPBE)"}, "reaction_energy_eV": {"rev-vdW-DF2": -0.21, "r²SCAN+rVV10": -0.22, "optB88-vdW": -0.2, "RPBE": -0.37, "range": "0.17 eV, 68% of their mean size (0.02 eV without RPBE)", "signs": "agree"}, "rates": {"about": "By transition-state theory, at kT/h over the highest in free energy of the top and the two sides, with no tunnelling, diffusion or count of equivalent paths. Where two fragments meet, a constant is per site, and is to be multiplied by both coverages. The adsorbate's atoms vibrate harmonically on a rigid slab, with imaginary modes and those under 50 cm⁻¹ raised to that, which understates the entropy of what is loosely bound.", "°C": [200, 300, 400], "forward": {"rev-vdW-DF2_zero_point_change_to_the_top_eV": -0.03, "rev-vdW-DF2_prefactor_over_the_top_at_300_°C_per_s": "2.4e+12", "log10_rate_constant_per_s": {"rev-vdW-DF2": [5.0, 6.3, 7.3], "r²SCAN+rVV10": [3.4, 5.0, 6.1], "optB88-vdW": [5.4, 6.6, 7.5], "RPBE": [5.4, 6.6, 7.5], "range": [2.0, 1.6, 1.4], "range_without_RPBE": [2.0, 1.6, 1.4]}}, "backward": {"rev-vdW-DF2_zero_point_change_to_the_top_eV": -0.02, "rev-vdW-DF2_prefactor_over_the_top_at_300_°C_per_s": "6.2e+12", "log10_rate_constant_per_s": {"rev-vdW-DF2": [3.1, 4.8, 6.0], "r²SCAN+rVV10": [1.3, 3.3, 4.7], "optB88-vdW": [3.5, 5.1, 6.3], "RPBE": [1.7, 3.7, 5.0], "range": [2.2, 1.8, 1.6], "range_without_RPBE": [2.2, 1.8, 1.6]}}}, "in_rev-vdW-DF2": {"apart": {"Al(dmap)I*": "Al to 2 Al; O to 1 Al; I to 1 Al", "AlI*": "Al to 4 Al", "dmap*": "O to 2 Al; N to 1 Al"}, "along_the_path": {"before": {"eV_against_the_top_on_the_structures_mesh": -0.25, "parting_Al1–O8_Å": 1.93, "bonded": "Al to 3 Al; O to 1 Al; N to 1 Al"}, "top": {"eV_against_the_top_on_the_structures_mesh": 0.0, "parting_Al1–O8_Å": 2.61, "bonded": "Al to 2 Al; O to 1 Al; N to 1 Al"}, "after": {"eV_against_the_top_on_the_structures_mesh": -0.93, "parting_Al1–O8_Å": 4.49, "bonded": "Al to 4 Al; O to 1 Al; N to 1 Al"}}, "at_the_top": {"bonds_to_the_slab_Å": {"Al1–Al(s)": [2.49, 2.6], "O8–Al(s)": [1.8], "N12–Al(s)": [2.36]}, "own_bonds_Å": {"C2–C6": 1.52, "C6–O8": 1.42, "C6–C9": 1.52, "C9–N12": 1.5, "N12–C13": 1.48, "N12–C17": 1.49, "Al1–I21": 2.57}, "bader_charge_e": -1.4, "bader_charges_e": {"Al1": 0.34, "C2": 0.02, "C6": 0.51, "O8": -1.37, "C9": 0.28, "N12": -1.07, "C13": 0.27, "C17": 0.27, "I21": -0.74}, "work_function_eV": {"clean": 4.22, "with_it": 3.87}, "largest_move_of_a_slab_atom_Å": 0.27, "wavenumbers_cm-1": "125i 21 31 68 79 87 94 101 150 152 203 208 213 245 274 289 314 328 383 418 440 489 519 574 818 871 898 934 974 985 1049 1070 1079 1111 1149 1166 1205 1263 1287 1318 1353 1364 1377 1406 1417 1418 1431 1433 1438 1442 1445 2804 2898 2901 2917 2941 2966 2968 2969 2995 3006 3010 3016", "structure_Å": "Al1 0.00 0.00 2.06; C2 0.63 3.68 3.92; H3 1.20 4.19 4.71; H4 -0.03 4.42 3.44; H5 0.00 2.90 4.38; C6 1.55 3.08 2.87; H7 2.18 3.89 2.44; O8 0.80 2.47 1.83; C9 2.44 2.00 3.45; H10 2.87 2.31 4.43; H11 1.82 1.11 3.65; N12 3.58 1.58 2.57; C13 4.70 2.51 2.83; H14 4.41 3.54 2.56; H15 5.58 2.22 2.24; H16 4.96 2.49 3.90; C17 4.01 0.23 3.03; H18 4.94 -0.05 2.52; H19 3.23 -0.51 2.80; H20 4.20 0.26 4.12; I21 -0.62 -0.37 4.53; Al(s) 1.49 -0.91 0.14; Al(s) -1.04 0.70 -0.09; Al(s) 0.65 3.01 0.12; Al(s) 3.13 1.46 0.26"}}, "run_times": ["a search for a fragment's poses with the learned potential PET-MAD (105 atoms): 662 s on 16 vCPUs (AMD EPYC).", "a search for a step's saddles with the learned potential PET-MAD, 2 runs (105 atoms): 2,581 to 2,831 s each on 16 vCPUs (AMD EPYC, Intel Xeon).", "rev-vdW-DF2 search for a saddle and its ends in our DFT code, with the learned potential PET-MAD choosing the steps, 2 runs (105 atoms): 1,574 to 2,170 s each on 16 vCPUs (Intel Xeon).", "rev-vdW-DF2 relaxation of a slab in our DFT code (84 atoms): 53 s on 16 vCPUs (Intel Xeon).", "rev-vdW-DF2 single point on a slab in our DFT code, with a search for lower electronic states, 3 runs (84 to 105 atoms): 37 to 719 s each on 16 vCPUs (AMD EPYC, Intel Xeon).", "r²SCAN+rVV10 single point on a slab in our DFT code, with a search for lower electronic states, 2 runs (84 to 105 atoms): 130 to 201 s each on 16 vCPUs (AMD EPYC).", "optB88-vdW single point on a slab in our DFT code, with a search for lower electronic states, 2 runs (84 to 105 atoms): 64 to 73 s each on 16 vCPUs (Intel Xeon).", "RPBE single point on a slab in our DFT code, with a search for lower electronic states, 2 runs (84 to 105 atoms): 37 to 44 s each on 16 vCPUs (AMD EPYC, Intel Xeon).", "searches for saddles and their ends with a learned potential, and not DFT (105 atoms): 27 s on one shared H100.", "rev-vdW-DF2 force constants of an adsorbate by finite differences in our DFT code, 4 runs (105 atoms): 484 to 1,125 s each on 16 vCPUs (AMD EPYC, Intel Xeon)."]}